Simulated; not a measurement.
{"formula": "VFe4Ni15", "space_group": "P4/mmm", "property": "relaxed structure and formation energy", "method": {"name": "r²SCAN", "program": "dft", "known_error": "On magnetic metals in our tests, it missed measured formation enthalpies by 0.08 eV per atom and volumes by 2% on average. Its competing phases and elements may have used any of our builds. Put on one zero, their energies agreed within 0.13 meV per atom in nine of ten, but about one magnetic run in fifty ended in another state."}, "notes": ["A learned potential took the relaxation's first steps, and DFT finished it. No distortion of lower symmetry was looked for, except any that an order of spins or orbitals brings, so the crystal may be unstable against one.", "The hull is built from a list of measured and predicted phases of these elements, in the same method. Most of those were relaxed by a learned potential and then loosely by DFT, which in a few left the potential's cell as it was.", "In our tests the cohesive energies of 22 transition metals missed by 0.4 eV per atom on average, and a compound carries its elements' errors in proportion.", "The states at the Fermi level are averaged over about 0.1 eV.", "A label such as Fe1 counts that element's sites, in the structure's order.", "The formation energy is relative to bcc V, ferromagnetic bcc Fe and ferromagnetic fcc Ni.", "Our list of phases has no other structure of this formula, so none was compared.", "r²SCAN puts the magnetic metals Cr, Fe and Co too low in energy beside many of their compounds, so one that has been made can seem unstable, most of all where that element is among its competing phases. In our tests, the formation energies of CoSb, Co₂P, Zr₂Co, HfCo₂, FeGe, FeSi and Cr₃Si lay about 0.1 to 0.2 eV per atom above measured ones, but those of Pt's alloys with Cr or Fe (CrPt₃, FePt, FePt₃ and Fe₃Pt) lay about as far below.", "r²SCAN can give a metal moments that are too large, or that the real one lacks, and can choose the wrong order."], "caution": "Some of these results are doubtful; see the notes after them.", "values": {"formation_energy_eV_per_atom": -0.137, "energy_above_hull_meV_per_atom": 12, "cohesive_energy_eV_per_atom": 4.79, "band_gap_eV": 0.0, "states_at_fermi_level_per_eV_per_atom": 0.6, "unenhanced_sommerfeld_coefficient_mJ_per_K2_per_mol_of_atoms": 1.4, "density_g_per_cm3": 8.83, "volume_Å3_per_atom": 10.86, "magnetic_order": "antiferromagnetic", "kind_of_order_is_decided_in_this_method": false, "net_moment_μB_per_formula_unit": 0.0, "dimensions_of_bonding": 3, "is_polar": false, "nearest_neighbours_Å": {"Fe–Ni": 2.47, "Ni–Ni": 2.48, "V–Ni": 2.48}, "neighbours": {"V": "12 Ni at 2.48 Å [cuboctahedron]", "Fe1 and Fe2": "12 Ni at 2.47 to 2.51 Å [cuboctahedron]", "Ni1": "8 Ni at 2.48 Å and 4 V at 2.48 Å [cuboctahedron]", "Ni2, Ni3, Ni4 and Ni6": "4 Fe at 2.47 to 2.49 Å and 8 Ni at 2.48 to 2.49 Å [cuboctahedron]", "Ni5": "2 V at 2.48 Å, 8 Ni (6 at 2.48 and 2 at 2.49 Å) and 2 Fe at 2.51 Å [cuboctahedron]"}, "shortest_distances_of_other_pairs_Å": {"Fe–Fe": 3.5, "V–V": 3.51, "V–Fe": 3.55}, "lowest_mixture_of_other_formulas": [{"formula": "FeNi3", "space_group": "Pm-3m", "share_of_atoms": 0.8, "formation_energy_eV_per_atom": -0.13, "structure_is_from": "the Materials Project"}, {"formula": "VNi3", "space_group": "I4/mmm", "share_of_atoms": 0.2, "formation_energy_eV_per_atom": -0.223, "structure_is_from": "the Materials Project"}], "energy_above_that_mixture_meV_per_atom": 12}, "structure": {"cell": {"a": 3.513, "c": 17.6}, "sites": [["V", "1a", 0, 0, 0], ["Fe", "2g", 0, 0, 0.2014], ["Fe", "2g", 0, 0, 0.4002], ["Ni", "1c", 0.5, 0.5, 0], ["Ni", "2e", 0, 0.5, 0.5], ["Ni", "2h", 0.5, 0.5, 0.1997], ["Ni", "2h", 0.5, 0.5, 0.4], ["Ni", "4i", 0, 0.5, 0.0994], ["Ni", "4i", 0, 0.5, 0.3002]], "relaxed_in": "r²SCAN", "before_relaxation": {"source": "a calculated one from the Alexandria database", "space_group": "P4/mmm", "cell": {"a": 3.551, "c": 17.673}, "sites": [["V", "1a", 0, 0, 0], ["Fe", "2g", 0, 0, 0.2018], ["Fe", "2g", 0, 0, 0.4004], ["Ni", "1c", 0.5, 0.5, 0], ["Ni", "2e", 0, 0.5, 0.5], ["Ni", "2h", 0.5, 0.5, 0.1999], ["Ni", "2h", 0.5, 0.5, 0.4001], ["Ni", "4i", 0, 0.5, 0.0994], ["Ni", "4i", 0, 0.5, 0.3002]]}}, "notes_on_the_results": {"notes": ["The relaxed crystal is itself among the listed phases, one from Alexandria.", "The magnetic order is undecided, since the lowest states are too close to rank with confidence."]}, "run_times": {"relaxation_and_ground_state": ["The learned potential PET-OMat, first guess at the structure, which DFT may not use (20 atoms): 12 s on 4 vCPUs (Intel Xeon).", "r²SCAN single point, 2 runs (20 atoms): 16 s (256 k-points, light settings) and 26 s (50 k-points, spin-polarised) on 4 vCPUs.", "r²SCAN single point, 30 runs (spin-polarised): from 9 s (20 atoms, 256 k-points, light settings) to 3.5 min (80 atoms, 64 k-points, light settings) on 16 vCPUs, summing to 25 min.", "r²SCAN relaxation, 2 runs (spin-polarised): 48 s (20 atoms, 256 k-points, 6 steps) and 2.2 min (40 atoms, 484 k-points, 5 steps) on 16 vCPUs.", "r²SCAN single point with band energies (40 atoms, 484 k-points, bands at 92 k-points, spin-polarised): 2.1 min on 16 vCPUs (AMD EPYC).", "Together these used 8.0 vCPU-hours."]}}